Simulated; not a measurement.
{"formula": "Ag2AsS3", "space_group": "Imm2", "property": "plasma frequency and Fermi velocity", "method": {"name": "r²SCAN", "program": "The DFT code and BoltzTraP2 26.3.1", "known_error": "In our tests on 28 metals, its plasma frequencies missed the measured ones by 13% in the median and were mostly too high, most of all in the magnets Fe and FeSn, at 1.7 and 2.6 times the measured."}, "notes": ["BoltzTraP2 interpolated the bands from 638 irreducible k-points. The sums over the Fermi surface are at 300 K, without spin–orbit coupling. The plasma frequency is Drude's, unscreened. All electrons are taken to have one mean free path λ, which isn't calculated. Correlations that make electrons heavier are left out."], "caution": "Some of these results are doubtful; see the notes after them.", "values": {"plasma_frequency_eV": 2.64, "rms_fermi_velocity_1e5_m_per_s": 4.92, "resistivity_times_mean_free_path_1e-16_ohm_m2": 48.7, "lowest_plasma_frequency_eV": 0.4, "highest_plasma_frequency_eV": 4.5, "resistivity_times_mean_free_path_along_best_axis_1e-16_ohm_m2": 18.2, "resistivity_times_mean_free_path_along_worst_axis_1e-16_ohm_m2": 600}, "structure": {"cell": {"a": 4.353, "b": 11.466, "c": 5.441}, "sites": [["Ag", "4d", 0, 0.3434, 0], ["As", "2a", 0, 0, 0.0198], ["S", "2b", 0, 0.5, 0.3392], ["S", "4d", 0, 0.1551, 0.2607]], "relaxed_in": "r²SCAN", "starting_structure": "a calculated one from the Alexandria database"}, "ground_state": {"method": "r²SCAN", "program": "dft", "energy_above_hull_meV_per_atom": 38, "magnetic_order": "none"}, "notes_on_the_results": {"notes": ["The plasma frequency is 4.50 eV along a, 0.66 along c and 0.40 along b, with a root mean square of 2.64. On their own k-mesh, these sums have 0.25 states per eV and atom at the Fermi level.", "The resistivity times λ is 18.2 × 10⁻¹⁶ Ω m² along a, 200 along c and 600 along b, with a harmonic mean of 48.7.", "Its free electrons move almost only along one direction. Such a metal often opens a gap by a Peierls distortion, which needs a larger cell or less symmetry than the relaxation allows."]}, "run_times": {"this_property": ["r²SCAN single point with band energies (6 atoms, 320 k-points, bands at 110 k-points): 19 s on 4 vCPUs (AMD EPYC).", "r²SCAN single point with band energies, 4 runs (6 atoms, 320 k-points): from 12 s (bands at 290 k-points) to 18 s (bands at 638 k-points) on 16 vCPUs (AMD EPYC), summing to 59 s.", "BoltzTraP2, band interpolation and Boltzmann transport, 3 runs (6 atoms, 3 bands): from 3 s (110 irreducible k-points) to 6 s (638 irreducible k-points) on 4 vCPUs (Intel Xeon), summing to 13 s.", "Together these used 18 vCPU-minutes."]}}